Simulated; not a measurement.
{"formula": "MnSO3", "space_group": "P2_1/c", "property": "electric field gradients and quadrupole couplings", "method": {"name": "r²SCAN+U (U = 1.7 eV on Mn)", "program": "dft", "known_error": "In our tests on 74 crystals, none a known magnet or with a U, 83 quadrupole couplings lay typically 10% from the measured ones, but small ones can be far off, and in four salts with nearly degenerate d orbitals Fe's Mössbauer splittings were mostly 1.6 to 3 times too large."}, "notes": ["The gradients are for atoms at rest. Vzz is the tensor's principal value of largest size. A coupling is the size of eQVzz/h, for the isotope's tabulated quadrupole moment Q (Stone, IAEA, INDC(NDS)-0833, 2021). A site's number counts its element's sites in the structure's order.", "The gradients are those of the magnetic state, whose order, uneven filling of the orbitals or slight distortion can give a site a gradient or an asymmetry that the structure's symmetry forbids. Where it makes a site's atoms differ, the largest is given. An NQR line leaves out the hyperfine field of that order, which would split it.", "The remaining notes are on the crystal's structure and ground state.", "In our tests on oxides of divalent Mn or Ni, the gap in r²SCAN with a U was mostly too narrow, by up to 1.8 eV.", "r²SCAN+U can choose the wrong magnetic order, or give one to a crystal that really has none."], "caution": "Some of these results are doubtful; see the notes after them.", "structure": {"cell": {"a": 5.439, "b": 12.251, "c": 8.271, "beta": 100.74}, "sites": [["Mn", "4e", 0.1136, 0.2452, 0.1551], ["Mn", "4e", 0.3308, 0.5784, 0.1167], ["S", "4e", 0.0833, 0.5206, 0.7435], ["S", "4e", 0.4821, 0.6752, 0.5121], ["O", "4e", 0.0276, 0.5955, 0.2602], ["O", "4e", 0.0948, 0.079, 0.6578], ["O", "4e", 0.2683, 0.7396, -0.002], ["O", "4e", 0.2777, 0.2413, 0.9213], ["O", "4e", 0.3308, 0.5166, 0.8686], ["O", "4e", 0.4732, 0.1588, 0.1653]], "relaxed_in": "r²SCAN+U (U = 1.7 eV on Mn)", "starting_structure": "a measured one from the Crystallography Open Database"}, "values": {"sites": {"Mn1": {"Vzz_1e21_V_per_m2": -2.97, "asymmetry": 0.92, "Vzz_axis": "at 31° to its shortest bond (to O)", "isotope": "55Mn", "quadrupole_coupling_size_MHz": 23.7, "highest_NQR_line_MHz": 6.34}, "Mn2": {"Vzz_1e21_V_per_m2": -3.5, "asymmetry": 0.54, "Vzz_axis": "at 40° to its shortest bond (to O)", "isotope": "55Mn", "quadrupole_coupling_size_MHz": 27.9, "highest_NQR_line_MHz": 7.97}, "S1": {"Vzz_1e21_V_per_m2": -21.4, "asymmetry": 0.0, "isotope": "33S", "quadrupole_coupling_size_MHz": 35.9, "highest_NQR_line_MHz": 18.0}, "S2": {"Vzz_1e21_V_per_m2": -21.3, "asymmetry": 0.01, "isotope": "33S", "quadrupole_coupling_size_MHz": 35.8, "highest_NQR_line_MHz": 17.9}, "O1": {"Vzz_1e21_V_per_m2": 12.6, "asymmetry": 0.4, "isotope": "17O", "quadrupole_coupling_size_MHz": 7.79, "highest_NQR_line_MHz": 2.27}, "O2": {"Vzz_1e21_V_per_m2": 12.6, "asymmetry": 0.38, "isotope": "17O", "quadrupole_coupling_size_MHz": 7.81, "highest_NQR_line_MHz": 2.28}, "O3": {"Vzz_1e21_V_per_m2": 12.8, "asymmetry": 0.46, "isotope": "17O", "quadrupole_coupling_size_MHz": 7.9, "highest_NQR_line_MHz": 2.28}, "O4": {"Vzz_1e21_V_per_m2": 12.7, "asymmetry": 0.28, "isotope": "17O", "quadrupole_coupling_size_MHz": 7.89, "highest_NQR_line_MHz": 2.33}, "O5": {"Vzz_1e21_V_per_m2": 12.6, "asymmetry": 0.36, "isotope": "17O", "quadrupole_coupling_size_MHz": 7.81, "highest_NQR_line_MHz": 2.29}, "O6": {"Vzz_1e21_V_per_m2": 12.8, "asymmetry": 0.24, "isotope": "17O", "quadrupole_coupling_size_MHz": 7.95, "highest_NQR_line_MHz": 2.36}}}, "ground_state": {"method": "r²SCAN+U", "program": "dft", "energy_above_hull_meV_per_atom": 93, "magnetic_order": "antiferromagnetic"}, "notes_on_the_results": {"notes": ["By Löwdin's projections, Mn1's d orbitals hold 5.19 electrons, and dxy + dx²−y² − (dxz + dyz)/2 − dz² is −0.02, with z along the axis of Vzz; Mn2's d orbitals hold 5.19 electrons, and dxy + dx²−y² − (dxz + dyz)/2 − dz² is −0.02, with z along the axis of Vzz. These counts move charge from anions to cations, so they compare only between sites with like neighbours, and to about 0.03 electron. A positive imbalance makes Vzz more positive, but uneven p orbitals, which aren't counted, often outweigh it.", "Where the asymmetry is near 1, Vzz's sign and axis say little."]}, "run_times": {"this_property": ["r²SCAN+U single point with electric field gradients (80 atoms, 40 k-points, spin-polarised): 2.9 min on 16 vCPUs (AMD EPYC).", "r²SCAN+U single point (80 atoms, 40 k-points, spin-polarised): 3.4 min on 16 vCPUs (AMD EPYC).", "Together these used 1.7 vCPU-hours."]}}